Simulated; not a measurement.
{"formula": "KRuF6", "space_group": "R-3m", "property": "refractive index and optical absorption", "method": {"name": "r²SCAN by independent particles, moved to HSE06's gap, without excitons, local fields, phonons or spin–orbit coupling", "program": "dft", "known_error": "We have no test on magnets, and in our tests on 54 other crystals with direct gaps over 1.2 eV, it missed the refractive index measured below the gap by 3% on average."}, "notes": ["In a magnet one shift for all transitions is crude, and those within an ion's own shell, which colour many such crystals, are missing.", "The onsets share the error of HSE06's gap. In our one test on a magnet of a 4d or 5d metal HSE06's gap was about 2 eV wider than the measured one, and in 44 magnetic insulators of 3d metals it missed by 0.7 eV on average.", "The remaining notes are on the crystal's structure and ground state.", "r²SCAN can choose the wrong magnetic order, or give one to a crystal that really has none."], "caution": "The crystal's structure or ground state is in some doubt; see the notes after the results.", "structure": {"cell": {"a": 7.518, "c": 7.301}, "sites": [["K", "3a", 0, 0, 0], ["Ru", "3b", 0, 0, 0.5], ["F", "18h", 0.1156, 0.8844, 0.6515]], "relaxed_in": "r²SCAN", "starting_structure": "a calculated one from the Alexandria database"}, "values": {"refractive_index_at_long_wavelengths": 1.64, "electronic_permittivity": 2.7, "refractive_index_at_589_nm": 1.68, "refractive_index_at_589_nm_by_polarisation": {"across c": 1.67, "along c": 1.69}, "birefringence_at_long_wavelengths": 0.018, "birefringence_at_589_nm": 0.018, "abbe_number": 27, "onset_of_direct_absorption_at_1_per_μm_eV": 3.9, "onset_above_band_gap_eV": 0.0, "onset_of_direct_absorption_at_10_per_μm_eV": 3.93, "direct_absorption_at_589_nm_per_μm": 0, "efficiency_of_an_ideal_solar_cell_0.5_μm_thick_by_direct_absorption_percent": 0.1}, "ground_state": {"method": "r²SCAN", "program": "dft", "energy_above_hull_meV_per_atom": 0, "magnetic_order": "antiferromagnetic"}, "notes_on_the_results": {"notes": ["Every transition is moved up by 1.64 eV, which makes the least direct gap 3.90 eV, as in HSE06. That is also its band gap.", "The transition across r²SCAN's least direct gap is forbidden or nearly so: its Kane energy 2|p|²/m is under 0.01 eV. The first transition at that point whose mean Kane energy is 1 eV or more lies 2.09 eV higher. But absorption is strong just above that gap, so the transition across the least direct gap doesn't describe the edge.", "Up to 11 eV, the mean ε₂, smoothed by 0.1 eV, has 5 peaks, of which the lowest in energy and the most prominent are 8.0 at 6.0 eV, 0.87 at 7.1 eV, 4.3 at 9.6 eV and 3.6 at 10.1 eV.", "The remaining notes are on the crystal's structure and ground state.", "The crystal's relaxation began in space group C2/m with 8 atoms in the primitive cell, and ended within 0.03 Å of the higher symmetry of space group R-3m.", "Without a U, the gap in r²SCAN of a compound with moments on an open d shell can be several times too narrow.", "The ground state leaves out spin–orbit coupling, which is strong on Ru, and can change or remove the moments, and with them the order and any gap."]}, "run_times": {"this_property": ["HSE06 single point with band energies (16 atoms, 36 k-points, bands at 4 k-points, spin-polarised): 61 s on 16 vCPUs (Intel Xeon).", "r²SCAN single point with independent-particle optics (16 atoms, 180 k-points, 90-point k-mesh for the optics, 128 bands, k·p interpolation between the k-points, spin-polarised): 64 s on 16 vCPUs (Intel Xeon).", "r²SCAN single point with independent-particle optics (16 atoms, 180 k-points, 1 k-point for the optics, 34 empty bands, spin-polarised): 27 s on 16 vCPUs (Intel Xeon).", "Together these used 41 vCPU-minutes."]}}